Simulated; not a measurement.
{"material": "monolayer MoSe₂ on Ta₂Se", "family": "contacts to monolayer semiconductors", "design": {"channel": "MoSe2", "contact": "Ta2Se", "face": null}, "system": "monolayer MoSe₂ on Ta₂Se", "channel": "MoSe₂", "contact": "Ta₂Se", "contact_structure": "tetragonal", "contact_face": "(001)", "method": "One unstrained sheet on a slab of the contact, relaxed in r²SCAN+rVV10 by our DFT code, with 0.1 eV of Gaussian smearing, from a structure that the learned potential PET-MAD had chosen and relaxed. The free sheet's HSE06 band edges, with spin–orbit shifts from r²SCAN in VASP, are placed by the electrostatic potential at the sheet's innermost atoms. The values are the cells' weighted mean.", "check_against_measurements": {"summary": "Against published spectra of 18 monolayers on clean conductors (such as those of Bruix et al.), hole barriers were 0.20 eV off (root mean square, and 0.64 at worst), and the change from one channel to another 0.13 eV off, while three monolayer transistors' electron barriers (Xing et al. and Liu et al.) were 0.16 to 0.63 eV under the calculated ones. The change from one contact to another is much less sure: in those spectra it was 0.23 eV off, no better than predicting no change (0.20), and in devices, mostly of thicker flakes that were calculated as one sheet, it was 0.34 eV off against 0.42, a gain that rests on one laboratory's series, with only 5 of 14 large calculated changes measured at half their size or more. One more measured contact gave no result, as its relaxation didn't settle. A later comparison, with one spectrum each of MoSSe, WSSe, PtTe₂, phosphorene, arsenene and PbI₂ (such as that of Sakano et al.), was worse: their hole barriers were 0.38 eV off (0.73 for phosphorene), and a change of channel 0.41 eV, against 0.73 for predicting none. Beyond those, only the dichalcogenides of Mo and W, PtSe₂, InSe and GaSe were compared. The other properties, the metallic compounds and most of the other contacts weren't.", "properties": {"electron barrier": {"bar": "missed, with an error of 0.23 eV in a change of contact in spectra, against 0.20 for predicting no change, though it met the bar in devices and, over all the spectra, for a change of channel", "least_change_taken_as_resolved": "0.45 eV"}, "hole barrier": {"bar": "missed, with an error of 0.23 eV in a change of contact in spectra, against 0.20 for predicting no change, though it met the bar in devices and, over all the spectra, for a change of channel", "least_change_taken_as_resolved": "0.45 eV"}}, "failed": {"a barrier's change between two contacts, against spectra": "an error in a change of 0.23 eV, against a bar of 0.40 and 0.20 for predicting no change, though it beat that against devices"}}, "limits": "This is an ideal, clean and static contact to an undoped sheet, unlike a metal that is evaporated straight onto one. The free sheet's edges are moved rigidly, which leaves out the contact's screening of the gap and the mixing of their states. Barriers read from transistors can be far lower. Only pure Fe, Co and Ni have spin, and no charge density wave is looked for. The sheet can shift one thin slab's work function by up to about 0.3 eV.", "definitions": "The electron barrier is the sheet's conduction edge less the Fermi level, and the hole barrier the Fermi level less its valence edge. The spacing is between the two facing planes of atoms. The work of separation parts the two without letting either relax.", "free_sheet": {"structure": "2H", "lattice_A": [3.304, 3.304], "ionisation_energy_eV": 5.622, "electron_affinity_eV": 3.817}, "values": {"electron_barrier_eV": 0.275, "hole_barrier_eV": 1.53, "work_function_of_slab_underside_eV": 3.764, "vacuum_level_change_on_adding_sheet_eV": 0.333, "rigid_work_of_separation_J_per_m2": 0.36, "spacing_between_outer_planes_A": 3.332}, "cells": [{"contact_thickness": "1 layer", "contact_strains": [0.0194, -0.0191], "area_A2": 56.71, "weight": 1, "values": {"electron_barrier_eV": 0.275, "hole_barrier_eV": 1.53, "work_function_of_slab_underside_eV": 3.764, "vacuum_level_change_on_adding_sheet_eV": 0.333, "rigid_work_of_separation_J_per_m2": 0.36, "spacing_between_outer_planes_A": 3.332}, "largest_force_eV_per_A": 0.01, "structure_from_learned_potential": {"cell_A": [[3.304, 0.0, 0.0], [0.0, 17.166, 0.0], [0.0, 0.0, 27.947]], "symbols": ["Mo", "Se", "Se", "Mo", "Se", "Se", "Mo", "Se", "Se", "Mo", "Se", "Se", "Mo", "Se", "Se", "Mo", "Se", "Se", "Se", "Se", "Se", "Se", "Se", "Ta", "Ta", "Ta", "Ta", "Ta", "Ta", "Ta", "Ta", "Ta", "Ta", "Ta", "Ta", "Ta", "Ta", "Ta", "Ta", "Ta", "Ta", "Ta", "Ta", "Se", "Se", "Se", "Se", "Se"], "positions_A": [[2.92, 9.286, 19.226], [2.917, 11.172, 20.91], [2.918, 11.217, 17.604], [4.569, 12.148, 19.269], [4.57, 14.039, 20.947], [4.574, 14.066, 17.635], [2.919, 15.002, 19.296], [2.915, 16.917, 20.946], [2.915, 16.903, 17.644], [4.567, 17.865, 19.286], [4.57, 19.791, 20.914], [4.572, 19.751, 17.603], [2.918, 20.724, 19.244], [2.919, 22.647, 20.877], [2.92, 22.62, 17.572], [4.571, 23.59, 19.215], [4.572, 25.491, 20.875], [4.575, 25.506, 17.564], [-0.002, 13.738, 14.198], [0.003, 10.302, 14.188], [0.001, 6.871, 14.197], [-0.002, 3.44, 14.196], [0.006, 0.007, 14.175], [1.651, 15.449, 12.97], [1.65, 12.018, 12.974], [1.652, 8.583, 12.97], [1.65, 5.152, 12.974], [1.652, 1.723, 12.967], [-0.001, 13.733, 11.356], [-0.0, 10.298, 11.353], [-0.0, 6.868, 11.356], [-0.001, 3.434, 11.356], [0.0, 0.001, 11.349], [1.652, 15.45, 9.822], [1.652, 12.016, 9.822], [1.652, 8.583, 9.822], [1.652, 5.15, 9.822], [1.652, 1.717, 9.822], [0.0, 13.733, 8.212], [0.0, 10.3, 8.212], [0.0, 6.866, 8.212], [0.0, 3.433, 8.212], [0.0, 0.0, 8.212], [1.652, 15.45, 7.0], [1.652, 12.016, 7.0], [1.652, 8.583, 7.0], [1.652, 5.15, 7.0], [1.652, 1.717, 7.0]]}, "structure_after_dft": {"cell_A": [[3.304, 0.0, 0.0], [0.0, 17.166, 0.0], [0.0, 0.0, 27.947]], "symbols": ["Mo", "Se", "Se", "Mo", "Se", "Se", "Mo", "Se", "Se", "Mo", "Se", "Se", "Mo", "Se", "Se", "Mo", "Se", "Se", "Se", "Se", "Se", "Se", "Se", "Ta", "Ta", "Ta", "Ta", "Ta", "Ta", "Ta", "Ta", "Ta", "Ta", "Ta", "Ta", "Ta", "Ta", "Ta", "Ta", "Ta", "Ta", "Ta", "Ta", "Se", "Se", "Se", "Se", "Se"], "positions_A": [[2.92, 9.287, 19.173], [2.917, 11.163, 20.874], [2.914, 11.23, 17.563], [4.568, 12.15, 19.239], [4.573, 14.035, 20.926], [4.576, 14.074, 17.608], [2.922, 15.004, 19.278], [2.916, 16.922, 20.928], [2.912, 16.9, 17.62], [4.567, 17.866, 19.262], [4.572, 19.803, 20.877], [4.575, 19.739, 17.558], [2.921, 20.724, 19.199], [2.918, 22.654, 20.824], [2.916, 22.609, 17.51], [4.569, 23.589, 19.156], [4.572, 25.488, 20.82], [4.574, 25.51, 17.501], [-0.006, 13.728, 14.237], [0.004, 10.294, 14.223], [0.001, 6.867, 14.233], [-0.004, 3.444, 14.237], [0.008, 0.004, 14.209], [1.653, 15.444, 12.999], [1.651, 12.013, 13.006], [1.655, 8.578, 12.997], [1.65, 5.156, 13.01], [1.654, 1.73, 12.995], [-0.0, 13.731, 11.384], [0.0, 10.299, 11.381], [0.0, 6.866, 11.383], [-0.0, 3.437, 11.384], [0.001, 0.001, 11.378], [1.652, 15.45, 9.856], [1.652, 12.016, 9.856], [1.652, 8.583, 9.856], [1.652, 5.15, 9.856], [1.652, 1.717, 9.856], [0.0, 13.733, 8.24], [0.0, 10.3, 8.24], [0.0, 6.866, 8.24], [0.0, 3.433, 8.24], [0.0, 0.0, 8.24], [1.652, 15.45, 7.01], [1.652, 12.016, 7.01], [1.652, 8.583, 7.01], [1.652, 5.15, 7.01], [1.652, 1.717, 7.01]]}}], "notes_on_the_results": {"notes": ["in the slab's own method the sheet's conduction edge lies at +0.08 eV from the Fermi level, so with 0.1 eV of smearing electrons enter that band and hold the Fermi level there; the electron barrier uses HSE06's edge with its spin–orbit shift, which lies at +0.20 eV from that one"]}, "run_times": ["starting structure from the learned potential PET-MAD (48 atoms): 28 s on 16 vCPUs (AMD EPYC).", "r²SCAN+rVV10 relaxation in our DFT code (48 atoms): 573 s on 16 vCPUs (Intel Xeon).", "r²SCAN+rVV10 single point in our DFT code (48 atoms): 131 s on 16 vCPUs (Intel Xeon).", "r²SCAN+rVV10 single points on the whole and its two parts in our DFT code (48 atoms): 339 s on 16 vCPUs (AMD EPYC)."]}